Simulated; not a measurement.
{"formula": "Ti3Au4Al", "space_group": "I4/mmm", "property": "relaxed structure and formation energy", "method": {"name": "r²SCAN", "program": "our DFT code", "known_error": "On alloys and other crystals with few anions or none in our tests, it missed measured formation enthalpies by 0.05 eV per atom and volumes by 1.5% on average. Its competing phases and elements may have used any of our builds. Put on one zero, their energies agreed within 0.13 meV per atom in nine of ten, but about one magnetic run in fifty ended in another state."}, "notes": ["A learned potential took the relaxation's first steps, and DFT finished it. No distortion of lower symmetry was looked for, except any that an order of spins or orbitals brings, so the crystal may be unstable against one.", "The values with spin–orbit coupling rest on a further run, with no atom moved and the spins started along c. All the others leave it out. In our tests on six compounds, our DFT code and VASP differed by 0.01 eV per atom on average in the coupling's effect on the formation energy.", "The hull is built from a list of measured and predicted phases of these elements, in the same method. Most of those were relaxed by a learned potential and then loosely by DFT, which in a few left the potential's cell as it was.", "In our tests the cohesive energies of 22 transition metals missed by 0.4 eV per atom on average, and a compound carries its elements' errors in proportion.", "The states at the Fermi level are averaged over about 0.1 eV.", "A label such as Ti1 counts that element's sites, in the structure's order.", "The formation energy is relative to ω-Ti (lower in r²SCAN than its usual form), fcc Au and fcc Al.", "Our list of phases has no other structure of this formula, so none was compared.", "r²SCAN can give a metal moments that are too large, or that the real one lacks, and can choose the wrong order."], "structure": {"cell": {"a": 4.416, "c": 13.8}, "sites": [["Ti", "2a", 0, 0, 0], ["Ti", "4e", 0, 0, 0.2553], ["Au", "8g", 0, 0.5, 0.1168], ["Al", "2b", 0, 0, 0.5]], "relaxed_in": "r²SCAN", "before_relaxation": {"source": "a calculated one from the Alexandria database", "space_group": "I4/mmm", "cell": {"a": 4.456, "c": 13.815}, "sites": [["Ti", "2a", 0, 0, 0], ["Ti", "4e", 0, 0, 0.2558], ["Au", "8g", 0, 0.5, 0.1187], ["Al", "2b", 0, 0, 0.5]]}}, "values": {"formation_energy_eV_per_atom": -0.453, "energy_above_hull_meV_per_atom": 58, "cohesive_energy_eV_per_atom": 4.37, "band_gap_eV": 0.0, "states_at_fermi_level_per_eV_per_atom": 0.43, "unenhanced_sommerfeld_coefficient_mJ_per_K2_per_mol_of_atoms": 1.0, "density_g_per_cm3": 11.83, "volume_Å3_per_atom": 16.82, "magnetic_order": "ferromagnetic", "kind_of_order_is_decided_in_this_method": true, "net_moment_μB_per_formula_unit": 2.25, "formation_energy_with_spin_orbit_eV_per_atom": -0.486, "band_gap_with_spin_orbit_eV": 0.0, "states_at_fermi_level_with_spin_orbit_per_eV_per_atom": 0.44, "dimensions_of_bonding": 3, "is_polar": false, "nearest_neighbours_Å": {"Au–Al": 2.73, "Ti–Au": 2.73}, "neighbours": {"Ti1": "8 Au at 2.73 Å and 4 Al at 3.12 Å", "Ti2": "8 Au (4 at 2.83 and 4 at 2.92 Å) and 4 Ti at 3.13 Å", "Au": "6 Ti (2 at 2.73, 2 at 2.83 and 2 at 2.92 Å), 2 Al at 2.73 Å and 4 Au at 3.12 Å", "Al": "8 Au at 2.73 Å and 4 Ti at 3.12 Å"}, "lowest_mixture_of_other_formulas": [{"formula": "TiAuAl", "space_group": "P6_3/mmc", "share_of_atoms": 0.375, "formation_energy_eV_per_atom": -0.555, "structure_is_from": "the Materials Project"}, {"formula": "TiAu2", "space_group": "Cmcm", "share_of_atoms": 0.375, "formation_energy_eV_per_atom": -0.489, "structure_is_from": "our own calculations"}, {"formula": "TiAu", "space_group": "Pmma", "share_of_atoms": 0.25, "formation_energy_eV_per_atom": -0.478, "structure_is_from": "the Materials Project"}], "energy_above_that_mixture_meV_per_atom": 58}, "run_times": {"relaxation_and_ground_state": ["The learned potential PET-MAD, first guess at the structure, which DFT may not use (8 atoms): 10 s on 4 vCPUs (Intel Xeon).", "Our DFT code, r²SCAN single point, 8 runs (8 atoms): from 11 s (64 k-points, spin-polarised) to 23 s (784 k-points, spin-polarised) on 4 vCPUs (Intel Xeon), summing to 2.1 min.", "Our DFT code, r²SCAN single point, 9 runs (spin-polarised): from 13 s (16 atoms, 196 k-points, light settings) to 66 s (16 atoms, 288 k-points, light settings) on 16 vCPUs, summing to 4.3 min.", "Our DFT code, r²SCAN relaxation (8 atoms, 288 k-points, spin-polarised, 6 steps): 15 s on 16 vCPUs (AMD EPYC).", "Our DFT code, r²SCAN single point with band energies (8 atoms, 784 k-points, bands at 172 k-points, spin-polarised): 19 s on 16 vCPUs (AMD EPYC).", "Our DFT code, r²SCAN single point with density of states (8 atoms, 147 k-points, 1,176-point k-mesh for the density of states, spin-polarised): 12 s on 16 vCPUs (AMD EPYC).", "Our DFT code, r²SCAN+SOC single point with density of states (8 atoms, 147 k-points, 1,176-point k-mesh for the density of states): 34 s on 16 vCPUs (AMD EPYC).", "Together these used 99 vCPU-minutes."]}}